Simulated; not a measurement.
{"formula": "PbSnTe2", "space_group": "R3m", "property": "point defect", "of": {"defect": "Te on Pb's site"}, "method": {"name": "HSE06 supercell at one k-point, with the atoms held where r²SCAN+rVV10 left them after a search in PBEsol, and corrected for its size", "program": "VASP 6.6.1, with our DFT code for the band gap and the permittivities, and pydefect 0.10.1 for the correction", "known_error": "This sort of defect wasn't checked systematically, but donors' levels deeper than 0.1 eV were 0.3 eV from measured ones on average, and anion vacancies' 0.5 eV."}, "notes": ["Charges from +2 to 0 were calculated, in a supercell of 48 atoms whose images lie 12.2 Å apart. There, at one mean-value k-point, away from Γ, VASP relaxed ten defect structures with PBEsol, and then, with r²SCAN+rVV10, the best at each charge that the defect held. A relaxation stops, often at its first step in the second functional, once it is predicted to gain under 4 meV more in the first or 8 meV in the second, and that gain is counted. One that runs out of steps may have up to 50 meV left. The size correction (after Kumagai and Oba) uses a static permittivity of 37 to 45 by axis.", "Only the nearest neighbours are listed, so longer bonds may be left out.", "The remaining notes are on the crystal's structure and ground state.", "Without spin–orbit coupling, the gap in r²SCAN+rVV10 of a compound of Pb, Bi or Po can be far wider than the real one, as it is in PbTe and Bi₂Te₃.", "With spin–orbit coupling a gap in r²SCAN+rVV10 is usually too narrow, so it needn't be nearer the real one than the gap without."], "caution": "Some of these results are doubtful; see the notes after them.", "values": {"host_band_gap_eV": 0.53, "stable_charges": [0], "further_charges_may_be_stable": true, "transition_levels": []}, "structure": {"cell": {"a": 4.42, "c": 24.235}, "sites": [["Pb", "3a", 0, 0, 0], ["Sn", "3a", 0, 0, 0.172], ["Te", "3a", 0, 0, 0.5937], ["Te", "3a", 0, 0, 0.7713]], "relaxed_in": "r²SCAN+rVV10", "starting_structure": "a calculated one from the Alexandria database"}, "ground_state": {"method": "r²SCAN+rVV10", "program": "our DFT code", "energy_above_hull_meV_per_atom": 58, "magnetic_order": "none"}, "notes_on_the_results": {"notes": ["VASP then ran HSE06 on one of the defect's structures and on the perfect cell, with the atoms held. Those are the states that were stable in r²SCAN or might become so, and the hybrid hasn't tested any other charge. The valence-band top is the perfect cell's highest level, moved by r²SCAN's step from its k-point to the true top, and the gap of 0.5 eV is HSE06's by our DFT code. Spin–orbit coupling is left out, and may narrow that gap by up to about 1 eV.", "The defect is neutral at every Fermi level, with no level found in the gap. No positive state was found to be stable in the gap. No negative state was found to be stable in the gap.", "Counting from the valence-band top, the study from r²SCAN+rVV10's energies, in the same gap, has no level in the gap.", "At a charge of 0, it has 4 Te at 3.03 to 3.23 Å and 2 Pb at 3.43 to 3.69 Å, where Pb had 6 Te at 3.10 to 3.60 Å (of which 2 Te are now 4.06 to 4.29 Å away), and lies 1.0 Å off the site.", "No run was made at a negative charge, since the search stops where PBEsol shows no level of the defect's own for more electrons, so such a state isn't ruled out.", "The remaining notes are on the crystal's structure and ground state.", "Another structure of this formula, one from the Materials Project in space group R-3m, lies 53 meV per atom below the crystal."]}, "run_times": {"this_property": ["Our DFT code, r²SCAN single point, 2 runs (4 atoms): 5 s (75 k-points) and 8 s (338 k-points) on 4 vCPUs (AMD EPYC).", "Our DFT code, r²SCAN single point with band energies, 5 runs (4 atoms, 196 k-points): from 5 s (bands at 4 k-points) to 13 s (bands at 99 k-points) on 4 vCPUs (AMD EPYC), summing to 41 s.", "Our DFT code, HSE06 single point with band energies (4 atoms, 108 k-points, bands at 9 k-points): 86 s on 16 vCPUs (AMD EPYC).", "Our DFT code, r²SCAN DFPT Γ-point phonons, permittivity and Born charges with their ground state (4 atoms, 196 k-points, 784-point k-mesh for the density and further k-points of its own for the field's response): 44 s on 16 vCPUs (AMD EPYC).", "pydefect, finite-size charge corrections, 5 runs: 2 to 3 s each on 4 vCPUs, summing to 12 s.", "Its runs, timed or not, include those on the perfect crystal, and the semilocal search for the defect's structures."]}}